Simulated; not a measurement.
{"material": "amorphous SiO₂/largely crystalline HfO₂ with an oxide layer of 75% Ta and 25% Nb", "family": "dipole layers between amorphous silica and largely crystalline hafnia", "design": {"dopant": "Ta", "codopant": "Nb", "share": 25}, "added_cations_1e14_per_cm2": {"Nb": 1.81, "Ta": 5.44}, "method": "Learned potentials made this structure. NEP89 quenched the two films, and PET-MAD relaxed them, and then, with every mass set to 25 u, melted the middle of the stack at 5000 K, held it at 3200 K for 4.5 ps, cooled it to 1400 K in 9 ps and then to 100 K, and relaxed it. r²SCAN at 500 eV (PAW, Γ point, dipole correction) then relaxed it for up to 12 steps, towards 0.12 eV/Å. Atoms tagged 0 stayed where the potentials put them, and those tagged 2 moved as one body. The undoped stacks' and crystalline oxides' values were calculated beforehand in the DFT code, with the same PAW files. A threshold shift is the vacuum step of a blank, which is the same stack with a layer of HfO₂, less this stack's.", "check_against_measurements": "This method missed its check: for six elements, differences between mean shifts were 0.32 V off, where 0.25 was allowed and predicting no change gives 0.44. That supports a large change's direction, and not its size. The other quantities are unchecked. No measured shift was compared for Nb.", "limits": "There is no silicon channel, gate metal or fixed charge, and the layer was put at the interface by hand. The potentials have no explicit long-range electrostatics. PET-MAD's energies favour large dipoles more than r²SCAN's do, so it probably exaggerates differences between layers. The slab's free faces can set its gap. The melt's height is fixed by an assumed volume for each oxide, which the added thickness mostly repeats.", "note": "This is one small glass. Its step scatters from glass to glass by 0.6 to 1.2 V, depending on the layer, so only the mean of many is a prediction. A state's shares are as the DFT code divides it among the atoms, and another division would give other shares.", "zero_of_the_shifts": "The blank only adds HfO₂ to HfO₂, which should shift nothing, yet its vacuum step lies 0.26 ± 0.05 V from that of the stack with no layer, for an unknown cause. So the zero of these shifts is unsure by about that much, and those from the blank were mostly more negative than the measured ones. This layer's mean shift is negative from the blank and positive from the stack with no layer, so the calculation doesn't show which way it moves a threshold.", "threshold_shift_of_all_cells_V": {"mean": -0.196, "standard_error": 0.076, "cells": 127, "mean_from_the_stack_with_no_layer": 0.067}, "r2SCAN": {"vacuum_step_hafnia_less_silica_eV": -0.743, "slab_gap_eV": 2.91, "highest_filled_state_shares": {"O": 0.95, "Si": 0.0, "Hf": 0.05, "Ta": 0.0, "Nb": 0.0}, "lowest_empty_state_shares": {"O": 0.33, "Si": 0.01, "Hf": 0.01, "Ta": 0.04, "Nb": 0.61}, "threshold_shift_V": -0.901, "largest_force_left_eV_per_angstrom": 0.116, "dopants": {"Nb": {"effective_coordination_number": 4.57, "oxygen_bond_angstrom": 1.923, "share_of_its_oxygens_on_Si": 0.3, "share_of_its_oxygens_on_Hf": 0.3}, "Ta": {"effective_coordination_number": 5.12, "oxygen_bond_angstrom": 1.941, "share_of_its_oxygens_on_Si": 0.29, "share_of_its_oxygens_on_Hf": 0.29}}, "Si_O_Si_bridges": 42, "oxygens_on_one_Si": 12, "O_O_bonds": 0}, "structure_from_the_learned_potentials": {"cell_angstrom": [10.5, 10.5, 30.0], "elements": "O O O O O O Si Si Si O O O Si O Si Si Si Si O O O O O Si O O O Si O O Si O O O Si O O O Si O O Si O O O O O Si Si O Si O O O O O Si O O Si O Si O Si Si Si O O Si O O O O Hf Hf O Hf Hf O O Hf O O O Hf O O O O O O O Hf O Hf O O O O O Hf Hf O O O Hf Hf Hf O Hf O Hf O O O Hf O Hf O O O O O Hf O O O O O Hf O O Hf O Hf O O O Hf O O Hf Hf O Ta O O Nb O O O O O O O Ta O O Ta O O O O Nb O O O O Ta Ta O Ta", "tags": "1100110000001101000110000111010110110110110000010000101110000101010101111222211212222121212221212122212221121111211212122121111222121111111122121111111111111111111111111111", "positions_angstrom": [[7.782, 7.311, 17.186], [3.489, 5.229, 10.574], [2.245, 6.961, 6.08], [9.739, 0.756, 5.294], [0.956, 1.03, 11.162], [7.313, 10.174, 9.934], [4.377, 3.445, 6.862], [8.325, 4.834, 6.642], [2.793, 5.748, 7.008], [3.972, 4.904, 6.229], [1.731, 2.239, 8.932], [9.006, 8.667, 5.621], [5.128, 10.448, 12.316], [4.239, 9.239, 12.852], [6.05, 4.673, 8.87], [7.672, 0.292, 11.382], [5.438, 9.182, 6.698], [8.047, 7.608, 6.418], [8.058, 1.578, 7.064], [2.285, 3.064, 11.404], [4.173, 7.73, 10.717], [2.16, 9.079, 7.831], [0.265, 2.458, 6.87], [9.608, 6.411, 8.653], [4.755, 3.789, 8.422], [6.934, 3.948, 10.014], [2.533, 7.338, 12.673], [0.225, 10.134, 11.39], [3.973, 8.956, 6.022], [0.264, 7.082, 14.074], [6.451, 1.424, 6.942], [7.306, 1.878, 11.494], [3.423, 4.603, 13.093], [10.213, 9.863, 7.501], [10.038, 4.798, 11.212], [10.366, 3.398, 10.456], [1.187, 9.284, 5.423], [5.662, 6.131, 9.397], [3.553, 3.984, 11.587], [9.506, 5.06, 7.754], [9.437, 5.918, 10.196], [1.136, 7.407, 17.3], [5.422, 9.258, 8.341], [1.712, 4.614, 7.48], [3.032, 2.526, 6.748], [6.487, 8.022, 6.292], [5.645, 2.652, 6.23], [4.116, 6.45, 9.731], [9.346, 2.083, 6.204], [3.34, 6.514, 8.321], [2.411, 8.58, 6.295], [6.914, 4.845, 7.489], [6.705, 10.07, 12.462], [8.411, 7.38, 8.027], [0.48, 9.321, 10.015], [9.182, 10.491, 11.683], [1.186, 2.433, 10.446], [0.404, 7.352, 8.424], [8.251, 6.157, 5.705], [1.647, 2.975, 7.502], [6.047, 0.08, 6.138], [4.039, 7.725, 12.346], [5.942, 1.275, 8.475], [6.416, 3.22, 11.36], [10.173, 9.781, 5.88], [5.812, 10.437, 9.375], [8.738, 3.546, 5.72], [4.872, 0.184, 10.703], [0.667, 8.96, 8.444], [4.816, 3.035, 11.251], [8.913, 0.21, 17.222], [4.866, 1.17, 13.39], [7.392, 9.399, 18.886], [2.04, 4.479, 23.174], [9.037, 4.473, 23.18], [0.288, 0.338, 22.882], [0.293, 7.063, 24.276], [7.389, 8.213, 20.581], [5.592, 9.502, 20.949], [7.291, 5.588, 22.895], [7.62, 9.25, 16.664], [7.291, 0.339, 22.889], [5.542, 5.919, 24.706], [0.272, 3.059, 22.691], [3.789, 1.81, 24.275], [5.319, 7.252, 19.603], [2.038, 0.67, 24.692], [6.925, 1.427, 19.462], [5.537, 3.107, 24.66], [0.361, 0.223, 18.682], [2.048, 8.363, 24.638], [3.807, 8.312, 22.687], [0.284, 1.811, 24.274], [8.768, 6.925, 20.496], [3.798, 7.065, 24.275], [3.051, 6.166, 15.012], [9.044, 8.36, 24.652], [5.541, 3.941, 20.929], [2.044, 5.923, 24.698], [2.031, 3.109, 24.641], [5.543, 9.724, 23.171], [2.251, 0.286, 19.501], [9.04, 0.665, 24.7], [3.792, 0.339, 22.88], [5.548, 8.361, 24.65], [7.335, 5.486, 16.891], [8.862, 0.37, 19.332], [5.543, 4.474, 23.183], [2.716, 7.221, 17.568], [3.69, 3.119, 20.517], [2.223, 6.873, 20.657], [5.505, 10.469, 19.123], [5.534, 0.664, 24.698], [10.12, 2.738, 17.224], [2.2, 9.578, 21.069], [7.287, 1.811, 24.282], [4.511, 3.511, 15.346], [9.039, 9.724, 23.173], [6.524, 4.102, 12.71], [9.046, 5.917, 24.704], [3.797, 3.06, 22.694], [5.284, 6.011, 16.602], [3.795, 5.587, 22.89], [4.624, 7.537, 17.747], [1.754, 2.044, 20.224], [9.275, 2.17, 20.003], [3.923, 3.331, 18.512], [9.03, 3.108, 24.658], [7.285, 3.058, 22.697], [2.041, 9.728, 23.167], [4.131, 1.17, 19.978], [0.289, 5.585, 22.889], [3.649, 8.11, 20.674], [3.697, 9.297, 18.96], [7.402, 3.367, 20.223], [8.955, 4.323, 21.144], [6.732, 5.402, 14.812], [5.59, 9.211, 17.238], [0.281, 3.432, 20.573], [8.809, 9.68, 20.972], [0.287, 8.31, 22.69], [7.295, 7.064, 24.282], [0.259, 6.714, 20.262], [7.297, 8.309, 22.692], [3.319, 2.776, 16.851], [8.896, 4.623, 15.713], [8.751, 8.813, 14.972], [4.623, 5.392, 14.584], [0.368, 6.088, 16.737], [9.102, 4.513, 12.528], [0.638, 9.416, 12.774], [5.017, 6.72, 13.195], [2.273, 4.414, 17.03], [0.9, 5.399, 11.829], [2.391, 1.068, 17.532], [7.974, 4.212, 14.032], [0.973, 8.602, 16.187], [0.793, 4.426, 14.46], [0.011, 8.964, 14.556], [0.29, 4.996, 19.37], [1.602, 2.429, 15.813], [0.184, 0.317, 15.162], [0.394, 7.852, 18.669], [5.792, 1.526, 15.037], [7.406, 2.552, 14.703], [2.144, 4.281, 21.137], [4.91, 1.45, 16.705], [6.666, 0.001, 15.284], [0.547, 4.233, 16.298], [1.586, 5.924, 13.506], [7.352, 4.398, 18.528], [0.45, 1.084, 16.848]]}, "structure_after_r2SCAN": {"cell_angstrom": [10.5, 10.5, 30.0], "elements": "O O O O O O Si Si Si O O O Si O Si Si Si Si O O O O O Si O O O Si O O Si O O O Si O O O Si O O Si O O O O O Si Si O Si O O O O O Si O O Si O Si O Si Si Si O O Si O O O O Hf Hf O Hf Hf O O Hf O O O Hf O O O O O O O Hf O Hf O O O O O Hf Hf O O O Hf Hf Hf O Hf O Hf O O O Hf O Hf O O O O O Hf O O O O O Hf O O Hf O Hf O O O Hf O O Hf Hf O Ta O O Nb O O O O O O O Ta O O Ta O O O O Nb O O O O Ta Ta O Ta", "tags": "1100110000001101000110000111010110110110110000010000101110000101010101111222211212222121212221212122212221121111211212122121111222121111111122121111111111111111111111111111", "positions_angstrom": [[7.87, 7.357, 17.125], [3.548, 5.252, 10.573], [2.245, 6.961, 6.08], [9.739, 0.756, 5.294], [0.935, 1.078, 11.155], [7.333, 10.178, 9.913], [4.377, 3.445, 6.862], [8.325, 4.834, 6.642], [2.793, 5.748, 7.008], [3.972, 4.904, 6.229], [1.731, 2.239, 8.932], [9.006, 8.667, 5.621], [5.156, 10.465, 12.305], [4.268, 9.259, 12.847], [6.05, 4.673, 8.87], [7.698, 0.288, 11.364], [5.438, 9.182, 6.698], [8.047, 7.608, 6.418], [8.058, 1.578, 7.064], [2.309, 3.096, 11.38], [4.226, 7.773, 10.668], [2.16, 9.079, 7.831], [0.265, 2.458, 6.87], [9.608, 6.411, 8.653], [4.755, 3.789, 8.422], [6.943, 3.966, 10.016], [2.586, 7.358, 12.595], [0.249, 10.162, 11.372], [3.973, 8.956, 6.022], [0.359, 7.14, 14.057], [6.451, 1.424, 6.942], [7.336, 1.876, 11.474], [3.486, 4.602, 13.075], [10.213, 9.863, 7.501], [10.078, 4.842, 11.197], [10.396, 3.45, 10.424], [1.187, 9.284, 5.423], [5.685, 6.146, 9.364], [3.593, 3.993, 11.57], [9.506, 5.06, 7.754], [9.438, 5.949, 10.195], [1.218, 7.487, 17.251], [5.422, 9.258, 8.341], [1.712, 4.614, 7.48], [3.032, 2.526, 6.748], [6.487, 8.022, 6.292], [5.645, 2.652, 6.23], [4.147, 6.473, 9.714], [9.346, 2.083, 6.204], [3.34, 6.514, 8.321], [2.411, 8.58, 6.295], [6.914, 4.845, 7.489], [6.727, 10.063, 12.434], [8.411, 7.38, 8.027], [0.494, 9.351, 9.998], [9.201, 10.47, 11.687], [1.198, 2.468, 10.44], [0.404, 7.352, 8.424], [8.251, 6.157, 5.705], [1.647, 2.975, 7.502], [6.047, 0.08, 6.138], [4.092, 7.757, 12.296], [5.942, 1.275, 8.475], [6.445, 3.222, 11.362], [10.173, 9.781, 5.88], [5.825, 10.436, 9.37], [8.738, 3.546, 5.72], [4.891, 0.19, 10.694], [0.667, 8.96, 8.444], [4.848, 3.036, 11.232], [9.019, 0.262, 17.124], [4.914, 1.202, 13.355], [7.504, 9.455, 18.783], [2.147, 4.531, 23.059], [9.144, 4.525, 23.065], [0.395, 0.39, 22.768], [0.4, 7.114, 24.161], [7.495, 8.272, 20.478], [5.694, 9.556, 20.839], [7.398, 5.64, 22.781], [7.722, 9.298, 16.593], [7.398, 0.391, 22.774], [5.649, 5.971, 24.592], [0.379, 3.111, 22.577], [3.896, 1.862, 24.16], [5.394, 7.295, 19.48], [2.145, 0.722, 24.578], [7.034, 1.479, 19.342], [5.644, 3.159, 24.545], [0.463, 0.298, 18.597], [2.155, 8.414, 24.524], [3.914, 8.364, 22.572], [0.391, 1.863, 24.16], [8.865, 6.984, 20.427], [3.905, 7.116, 24.16], [3.139, 6.232, 14.934], [9.151, 8.412, 24.538], [5.642, 3.993, 20.833], [2.151, 5.975, 24.584], [2.139, 3.161, 24.527], [5.65, 9.776, 23.056], [2.357, 0.339, 19.391], [9.147, 0.716, 24.585], [3.9, 0.391, 22.766], [5.655, 8.413, 24.535], [7.395, 5.543, 16.845], [8.965, 0.425, 19.236], [5.65, 4.526, 23.068], [2.793, 7.274, 17.492], [3.792, 3.175, 20.418], [2.307, 6.933, 20.622], [5.61, 10.531, 19.021], [5.642, 0.716, 24.583], [10.237, 2.794, 17.214], [2.312, 9.64, 20.956], [7.394, 1.862, 24.167], [4.61, 3.567, 15.286], [9.146, 9.776, 23.058], [6.558, 4.089, 12.721], [9.153, 5.969, 24.589], [3.904, 3.112, 22.579], [5.353, 6.076, 16.508], [3.902, 5.638, 22.776], [4.697, 7.621, 17.647], [1.865, 2.096, 20.119], [9.367, 2.199, 19.962], [3.996, 3.388, 18.407], [9.138, 3.16, 24.543], [7.392, 3.109, 22.582], [2.148, 9.78, 23.052], [4.235, 1.23, 19.859], [0.396, 5.637, 22.775], [3.733, 8.159, 20.571], [3.796, 9.349, 18.842], [7.509, 3.4, 20.157], [9.071, 4.389, 21.025], [6.826, 5.486, 14.743], [5.7, 9.273, 17.143], [0.387, 3.475, 20.459], [8.913, 9.732, 20.865], [0.394, 8.362, 22.575], [7.402, 7.116, 24.167], [0.349, 6.751, 20.203], [7.404, 8.361, 22.577], [3.403, 2.828, 16.755], [8.956, 4.673, 15.698], [8.838, 8.856, 14.898], [4.71, 5.434, 14.52], [0.452, 6.179, 16.668], [9.141, 4.546, 12.495], [0.736, 9.443, 12.724], [5.087, 6.75, 13.116], [2.383, 4.492, 16.908], [0.94, 5.443, 11.799], [2.496, 1.099, 17.414], [8.048, 4.254, 14.019], [1.046, 8.704, 16.16], [0.834, 4.487, 14.438], [0.099, 9.035, 14.513], [0.408, 5.056, 19.257], [1.676, 2.501, 15.743], [0.261, 0.404, 15.06], [0.492, 7.918, 18.631], [5.882, 1.556, 14.978], [7.495, 2.594, 14.709], [2.247, 4.336, 21.019], [4.997, 1.488, 16.63], [6.762, 0.038, 15.197], [0.624, 4.314, 16.283], [1.654, 5.965, 13.477], [7.425, 4.439, 18.464], [0.546, 1.141, 16.763]]}, "run_times": ["melt and quench of 2 cells with the learned potential PET-MAD, 64 runs (172 atoms): 3,466 to 6,627 s each on 4 vCPUs (AMD EPYC, Intel Xeon).", "r²SCAN relaxation, 128 runs (172 atoms): 137 to 808 s each on 16 vCPUs (AMD EPYC, Intel Xeon).", "HSE06 single point, 4 runs (172 atoms): 474 to 618 s each on 16 vCPUs (AMD EPYC)."]}